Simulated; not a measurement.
{"formula": "LaY3O6", "space_group": "C2", "property": "relaxed structure and formation energy", "method": {"name": "r²SCAN", "program": "dft", "known_error": "On oxides and halides in our tests, it missed measured formation enthalpies by 0.07 eV per atom and volumes by 1% on average. Its competing phases and elements may have used any of our builds. Put on one zero, their energies agreed within 0.13 meV per atom in nine of ten, but about one magnetic run in fifty ended in another state."}, "notes": ["A learned potential took the relaxation's first steps, and DFT finished it. No distortion of lower symmetry was looked for, except any that an order of spins or orbitals brings, so the crystal may be unstable against one.", "The hull is built from a list of measured and predicted phases of these elements, in the same method. Most of those were relaxed by a learned potential and then loosely by DFT, which in a few left the potential's cell as it was.", "In our tests the cohesive energies of 22 transition metals missed by 0.4 eV per atom on average, and a compound carries its elements' errors in proportion.", "A label such as La1 counts that element's sites, in the structure's order.", "The formation energy is relative to double hcp La, hcp Y (ferromagnetic in r²SCAN, unlike the real metal; the moments lower that metal by about 40 meV per Y atom) and O₂ molecules.", "The gap in r²SCAN is typically 20 to 30% too narrow, by our tests."], "structure": {"cell": {"a": 15.293, "b": 10.789, "c": 10.785, "beta": 134.85}, "sites": [["La", "2a", 0, 0, 0], ["La", "2a", 0, 0.4939, 0], ["La", "4c", 0.03, 0.7764, 0.2831], ["Y", "2b", 0, 0.0609, 0.5], ["Y", "2b", 0, 0.5543, 0.5], ["Y", "4c", 0.0344, 0.2758, 0.7812], ["Y", "4c", 0.2415, 0.2789, 0.7386], ["Y", "4c", 0.2485, 0.5261, 0.9667], ["Y", "4c", 0.2487, 0.0262, 0.5339], ["Y", "4c", 0.2497, 0.2742, 0.249], ["O", "4c", 0.1056, 0.4049, 0.7045], ["O", "4c", 0.114, 0.1517, 0.0087], ["O", "4c", 0.1152, 0.1755, 0.4747], ["O", "4c", 0.1156, 0.9096, 0.5266], ["O", "4c", 0.1232, 0.3699, 0.2684], ["O", "4c", 0.1227, 0.6482, 0.2189], ["O", "4c", 0.123, 0.6698, 0.7568], ["O", "4c", 0.1317, 0.8761, 0.993], ["O", "4c", 0.1519, 0.1361, 0.7811], ["O", "4c", 0.1534, 0.6302, 0.5256], ["O", "4c", 0.1565, 0.4112, 0.0219], ["O", "4c", 0.1591, 0.9171, 0.2917]], "relaxed_in": "r²SCAN", "before_relaxation": {"source": "a guess, made by putting other elements into another crystal's structure, and relaxing or resizing it with learned potentials", "space_group": "C2", "cell": {"a": 15.276, "b": 10.794, "c": 10.79, "beta": 134.94}, "sites": [["La", "2a", 0, 0, 0], ["La", "2a", 0, 0.4961, 0], ["La", "4c", 0.0296, 0.7771, 0.2822], ["Y", "2b", 0, 0.0607, 0.5], ["Y", "2b", 0, 0.5554, 0.5], ["Y", "4c", 0.0343, 0.2764, 0.7817], ["Y", "4c", 0.2411, 0.2797, 0.738], ["Y", "4c", 0.2483, 0.5268, 0.967], ["Y", "4c", 0.2487, 0.0268, 0.5338], ["Y", "4c", 0.2492, 0.2747, 0.2485], ["O", "4c", 0.1051, 0.406, 0.7044], ["O", "4c", 0.1136, 0.1519, 0.0085], ["O", "4c", 0.1153, 0.1758, 0.4742], ["O", "4c", 0.1158, 0.91, 0.5268], ["O", "4c", 0.1225, 0.3709, 0.2671], ["O", "4c", 0.1226, 0.6493, 0.2187], ["O", "4c", 0.1235, 0.6711, 0.7577], ["O", "4c", 0.1317, 0.8765, 0.9937], ["O", "4c", 0.1527, 0.1367, 0.7816], ["O", "4c", 0.1537, 0.6312, 0.5256], ["O", "4c", 0.1569, 0.412, 0.0228], ["O", "4c", 0.1593, 0.9174, 0.2923]]}}, "values": {"formation_energy_eV_per_atom": -3.803, "energy_above_hull_meV_per_atom": 22, "cohesive_energy_eV_per_atom": 7.14, "band_gap_eV": 4.17, "gap_is_direct": false, "least_direct_gap_eV": 4.3, "density_g_per_cm3": 5.28, "volume_Å3_per_atom": 15.77, "magnetic_order": "none", "dimensions_of_bonding": 3, "is_polar": true, "nearest_neighbours_Å": {"Y–O": 2.24, "La–O": 2.34}, "neighbours": {"La1, La2 and La3": "6 O at 2.34 to 2.46 Å", "Y1, Y2, Y3, Y4, Y5, Y6 and Y7": "6 O at 2.24 to 2.40 Å", "O1, O3 and O9": "4 Y at 2.25 to 2.40 Å", "O2, O4, O5, O7, O10 and O11": "3 Y at 2.25 to 2.35 Å and 1 La at 2.34 to 2.45 Å", "O6, O8 and O12": "2 Y at 2.24 to 2.31 Å and 2 La at 2.37 to 2.46 Å"}, "shortest_distances_of_other_pairs_Å": {"Y–Y": 3.51, "La–Y": 3.58, "La–La": 3.66}, "lowest_mixture_of_other_formulas": [{"formula": "Y2O3", "space_group": "Ia-3", "share_of_atoms": 0.75, "formation_energy_eV_per_atom": -3.871, "structure_is_from": "the Materials Project"}, {"formula": "La2O3", "space_group": "P-3m1", "share_of_atoms": 0.25, "formation_energy_eV_per_atom": -3.683, "structure_is_from": "the Materials Project"}], "energy_above_that_mixture_meV_per_atom": 22}, "notes_on_the_results": {"notes": ["Through its 6 O, La1 shares edges with 2 La and 4 Y, and corners with 6 Y. Through its 6 O, La2 shares edges with 6 Y, and corners with 2 La (La–O–La 118°) and 4 Y. Through its 6 O, La3 shares edges with 1 La and 5 Y, and corners with 1 La (La–O–La 118°) and 5 Y. Through its 6 O, each Y shares edges with 0 to 3 La and 3 to 6 Y, and corners with 0 to 3 La and 3 to 6 Y (Y–O–Y 121 to 129°).", "Another structure of this formula, one built by analogy in space group P1, lies 1 meV per atom above the crystal, which counts as a tie, and has nearly the same volume.", "The relaxed crystal is itself among the listed phases, one built by analogy with a form of DyY₃O₆.", "No moments survive from a start with parallel spins.", "The band gap is indirect, from a point near k = (0.75, 0, −0.13) to Γ. The least direct gap lies at Γ. Here k is in the reciprocal axes of the conventional cell."]}, "run_times": {"relaxation_and_ground_state": ["The learned potential PET-MAD, first guess at the structure, which DFT may not use (40 atoms): 23 s on 4 vCPUs (AMD EPYC).", "r²SCAN single point, 2 runs (40 atoms): 29 s (24 k-points, spin-polarised) and 36 s (4×4×4 k-mesh) on 16 vCPUs (AMD EPYC).", "r²SCAN relaxation (40 atoms, 24 k-points, 5 steps): 23 s on 16 vCPUs (AMD EPYC).", "r²SCAN single point with band energies, 2 runs (40 atoms, 24 k-points): 36 s (bands at 27 k-points) and 58 s (bands at 68 k-points) on 16 vCPUs (AMD EPYC).", "Together these used 50 vCPU-minutes."]}}